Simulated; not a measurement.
{"title": "Selective deposition: binding and first reactions of SiMe₂(C₂H₄CF₃)(NMe₂) [(dimethylamino)dimethyl(3,3,3-trifluoropropyl)silane] on bare Ru(0001)", "notation": "A star marks what is bound to the surface. Me is methyl, C₂H₄CF₃ is 3,3,3-trifluoropropyl and NMe₂ is dimethylamido.", "series": [{"series": "Selective deposition: SiMe₂(C₂H₄CF₃)(NMe₂) [(dimethylamino)dimethyl(3,3,3-trifluoropropyl)silane] on each surface", "what_changes": "the surface"}, {"series": "Selective deposition: each inhibitor on bare Ru(0001)", "what_changes": "the inhibitor"}], "method": {"slab": "The slab was cut from the bulk crystal, with 4 atomic layers. The lowest 2 are held at the bulk's places. For this record DFT relaxed all but the 32 held atoms of the slab's 64 (Ru₆₄), in a periodic cell of 10.79 by 10.79 Å at 120° (1.01 nm²) that is 27.5 Å high.", "dft": "Plane-wave PAW DFT, with a cutoff of 570 eV (around which the plane waves fade out), a 3×3 mesh of k-points shifted from Γ by 0.5 and 0.5 of a step, Gaussian smearing of 0.2 eV and a dipole correction. Each gas is one molecule in a box, at the same cutoff. Structures were converged on r²SCAN+rVV10's own forces, to 0.03 eV/Å unless a doubt says otherwise, by our optimiser, in which a learned potential only chooses the next point. Each energy is then a single point with a search for lower electronic states, magnetic ones included. The values in optB88-vdW, rev-vdW-DF2 and RPBE are such single points on r²SCAN+rVV10's structures, and not those methods' own minima or saddles. RPBE has no dispersion term, so can put a state that dispersion binds, as it does a large adsorbed molecule, far too high.", "search_for_poses": "Poses of the whole molecule were proposed by the learned potential PET-MAD-S 1.6.0 and another learned potential, from 240 starts and by brief heating. DFT relaxed 6 of the lowest. The bound state is the lowest that stayed whole, of those and of the reactions' own starts, and a lower one may exist.", "search_for_reactions": "The sorts of reaction were chosen by rule, from the molecule's groups and the face's sites. Each was searched with the potential PET-MAD (PET-MAD-S 1.6, learned from r²SCAN without spin), with D3(BJ) added, from many docked starts at a few sites of each kind and from the lowest poses, by climbing from half-made bonds and by driving them. DFT followed the likeliest paths of the likeliest sorts, going by their tops and by how firmly their products are held. A product is its own path's, and a lower one may lie at another site. A saddle has a negative curvature in DFT, and was followed down on both sides. No barrier was searched for between the gas, the bound state and a path's own start. A lower path, or another reaction altogether, may exist.", "warnings": "The optimiser's points go through the program's interface for dynamics, which can warn of a trajectory's energy whenever the search jumps to an unrelated structure. A real change of electronic state at a given structure shows against its single point, and is then listed as a doubt.", "states": "All of these are r²SCAN+rVV10's, unless a key names another method. An atom's number is its place in the cell, and a bonded neighbour is any atom within about 1.3 times the sum of the covalent radii, which at a saddle can be a mere contact. Energies count from the surface before the step, with any arriving gas far away. An imaginary wavenumber is from DFT's curvature along a direction that the optimiser's model gave, so its size is a lower limit. Where a molecule has no bound empty level, its LUMO is a state of its box. A d band's centre is taken from 10 eV below the Fermi level to 5 eV above. The dipole is the whole cell's, and is positive where its positive end is on top. Lists of vibrations hold the other atoms still, and so can give a smaller imaginary one. Positions are those of the molecule and the atoms that hold it, with the vacuum along +z."}, "known_errors": ["This method's transition states missed our check against measurements: r²SCAN+rVV10 put 18 of 19, mostly of small molecules on silicon and metals, lower against the gas than experiments do, and was off by 0.38 eV on average (76% of their mean size, or 3.7 decades in a rate at 250 °C), and rev-vdW-DF2 by 0.30 eV (59%). A second check judged r²SCAN+rVV10's mean errors by pass marks that we fixed beforehand. Its measurements are mostly of small molecules, and its desorptions mostly of weakly bound ones, near 200 K. The 55 free-energy barriers to desorption from metals were 22% off, mostly too high, which passes, but is no better than guessing one value for all (rev-vdW-DF2 was 30% off, mostly too low, and misses). Without Au and Ag r²SCAN+rVV10's error is 32%, which would miss. The 31 on bare oxides and graphite were 18% off, which passes (rev-vdW-DF2 was 29% off, and misses). The 20 prefactors of desorption were 1.5 decades off, mostly too high, which only just passes, but is no better than guessing one value for all. The 16 free-energy barriers to a first reaction on metals were 26% off, mostly too low, which misses (rev-vdW-DF2 was 26% off, mostly too low, and misses). The 14 free-energy barriers to a layer's decomposition on metals were 51% off, mostly too high, which misses, and is no better than guessing one value for all (rev-vdW-DF2 was 50% off, and misses). The worst was four times too high, in a perfect layer that left its fragments no free site, and 3 more layers gave no value. The 10 chances that a precursor reacts at a collision were 4.2 decades off, too high in 8, which misses, and is no better than guessing one value for all (rev-vdW-DF2 was 4.0 decades off, too high in 8, and misses). About half of those references are our estimates from the dose that saturates a face, whereas the calculation is for its best site. The 12 chances that H₂ or CH₄ reacts at a collision with a metal were 1.6 decades off, too high in 12, which passes (rev-vdW-DF2 was 1.0 decades off, too high in 10, and passes). The 43 full layers' densities were 27% off, which misses. On metals the outcome was right for 42 of 43 molecules that react on heating, and 18 of 27 that leave whole, which misses. Another 5 of its slowest cases hadn't ended. No rate was checked for a precursor of Mo, Ru or Hf, on a native oxide, or for any precursor on a layer.", "In r²SCAN+rVV10, 39 bound states moved by 0.02 eV on average (1% of the binding), and by 0.2 eV at most. The tops of 34 fastest reactions moved by 0.11 eV (11% of the barrier): four were lower by 0.1 to 0.5 eV, and three were higher, the worst by 0.8 and 1.2 eV. Once a slower reaction's top fell by 0.5 eV, which made it the fastest. Both searches share their potentials and their rules for sites, so they can miss the same path.", "Outside the rates, energies are electronic ones, extrapolated to no smearing, with no zero-point, thermal or entropy terms and no spin–orbit coupling. They hold for this slab and coverage, and the slab's size wasn't varied for this case.", "The face is one ideal slab, without steps, defects or impurities other than any that its description names, and it carries one such molecule in each cell.", "These are calculated steps on ideal slabs, and no forecast of whether or where a film grows, even where the methods agree. A rule that we built on such steps called 22 of 50 published cases of selective deposition rightly (44%), where always saying “no selectivity” gets 25."], "binding": {"value": {"quantity": "adsorption energy, which is negative where it binds. With its sign turned it's the barrier to desorption, if none lies in the way of adsorption", "eV": {"r²SCAN+rVV10": -1.64, "optB88-vdW": -1.36, "rev-vdW-DF2": -1.23, "RPBE": 0.92}, "agreement": "The slab's 3 methods with dispersion agree on the sign, and span 0.41 eV, or 25% of r²SCAN+rVV10's value. RPBE, without dispersion, has the opposite sign to r²SCAN+rVV10."}, "relaxed_poses_above_the_lowest_in_r²SCAN+rVV10_eV": "0.00, 0.00, 0.10, 0.26, 0.26, 0.45. These are the relaxations' own energies, before any search for a lower magnetic state.", "held_by": "1 bond between its N and the face's Ru", "shortest_distances_Å": {"its N to the face's Ru": 2.35}, "its_most_stretched_bond": "Si–N, by 5%", "states": {"the surface alone": {"bonded_neighbours_Å": {"Ru49": "9 Ru at 2.57 to 2.70", "Ru53": "9 Ru at 2.57 to 2.70"}, "bader_charges_e": {"Ru49": -0.06, "Ru53": -0.06}, "work_function_eV": 5.15, "d_band_centres_from_the_fermi_level_eV": {"Ru49": -1.65, "Ru53": -1.65}, "dipole_e_Å": 0.02}, "the free molecule": {"bonded_neighbours_Å": {"Si65": "N85 1.73, C70 1.87, C66 1.87, C79 1.88", "H71": "C70 1.09", "N85": "C86 1.45, C84 1.45, Si65 1.73"}, "bader_charges_e": {"Si65": 3.01, "H71": 0.0, "N85": -1.52}, "homo_lumo_gap_eV": {"r²SCAN+rVV10": 4.96}}, "the bound molecule": {"bonded_neighbours_Å": {"Ru49": "N85 2.35, 9 Ru at 2.65 to 2.73", "Ru53": "9 Ru at 2.58 to 2.73", "Si65": "N85 1.82, C70 1.86, C66 1.88, C79 1.88", "H71": "C70 1.11", "N85": "C84 1.48, C86 1.48, Si65 1.82, Ru49 2.35"}, "bader_charges_e": {"Ru49": 0.08, "Ru53": -0.04, "Si65": 2.97, "H71": -0.01, "N85": -1.4, "sum over the atoms from the gas": -0.02}, "work_function_eV": 3.75, "dipole_e_Å": 0.79}}, "vibrations": {"method": "r²SCAN+rVV10, harmonic, with imaginary wavenumbers written as negative", "moving_atoms": "C7H16F3NSi", "zero_point_energy_less_the_reactants_eV": -0.03, "wavenumbers_per_cm": [3110, 3090, 3082, 3074, 3056, 3041, 3028, 3019, 3017, 2994, 2979, 2977, 2890, 2848, 2830, 2773, 1488, 1474, 1459, 1453, 1451, 1443, 1441, 1428, 1419, 1413, 1390, 1384, 1371, 1319, 1278, 1253, 1249, 1220, 1206, 1191, 1148, 1113, 1102, 1077, 1048, 1031, 1015, 901, 887, 842, 833, 799, 767, 747, 739, 695, 659, 642, 630, 592, 548, 529, 449, 406, 379, 361, 359, 337, 322, 294, 267, 253, 235, 223, 207, 183, 174, 158, 137, 131, 83, 78, 75, 54, 43, 41, 34, 17]}, "positions_Å": "Ru49 1.34 0.79 12.42; Ru53 4.06 0.78 12.32; Si65 2.52 0.33 15.73; C66 2.21 0.76 17.53; H67 2.33 1.83 17.72; H68 2.95 0.24 18.14; H69 1.23 0.46 17.90; C70 4.09 1.18 15.25; H71 4.63 0.71 14.40; H72 3.97 2.25 15.04; H73 4.81 1.10 16.08; F74 3.43 -3.77 17.45; C75 4.11 -3.49 16.31; F76 5.38 -3.91 16.50; F77 3.58 -4.26 15.34; C78 4.06 -2.02 15.97; C79 2.65 -1.54 15.64; H80 4.49 -1.50 16.84; H81 4.74 -1.87 15.12; H82 2.36 -1.94 14.64; H83 1.93 -1.97 16.34; C84 -0.09 0.12 15.14; N85 1.10 0.91 14.76; C86 0.82 2.32 15.12; H87 -0.99 0.53 14.64; H88 0.02 -0.92 14.84; H89 -0.28 0.18 16.22; H90 0.54 2.41 16.18; H91 -0.04 2.69 14.54; H92 1.68 2.96 14.92"}, "reactions": [{"sort": "scission of one of its C–H bonds", "equation": "SiMe₂(C₂H₄CF₃)(NMe₂) → C₇H₁₅F₃NSi* + H*, by C–H scission", "reacting_bonds": {"where_the_path's_search_began": "at a C bonded to three H and one Si, over one Ru atom", "bonds_to_break": ["C70–H71"], "pairs_that_the_search_drew_together": ["H71–Ru53", "C70–Ru53"]}, "outcome": "One saddle was found on the path. The product has a lower form, which a learned potential found and DFT relaxed, and the way to it wasn't calculated. The reaction energy is that form's.", "doubts": ["Some of these results are doubtful; see the notes after them."], "values": [{"quantity": "barrier, from the bound molecule to the highest saddle", "eV": {"r²SCAN+rVV10": 0.31, "optB88-vdW": 0.46, "rev-vdW-DF2": 0.34, "RPBE": 0.6}, "agreement": "The slab's 3 methods with dispersion span 0.15 eV, or 48% of r²SCAN+rVV10's value."}, {"quantity": "energy of the highest saddle, from the reactants apart", "eV": {"r²SCAN+rVV10": -1.33, "optB88-vdW": -0.89, "rev-vdW-DF2": -0.89, "RPBE": 1.52}, "agreement": "The slab's 3 methods with dispersion agree on the sign, and span 0.44 eV, or 33% of r²SCAN+rVV10's value. RPBE, without dispersion, has the opposite sign to r²SCAN+rVV10."}, {"quantity": "reaction energy with all the products on the surface, from the reactants apart", "eV": {"r²SCAN+rVV10": -2.45, "optB88-vdW": -1.9, "rev-vdW-DF2": -1.96, "RPBE": 0.41}, "agreement": "The slab's 3 methods with dispersion agree on the sign, and span 0.55 eV, or 22% of r²SCAN+rVV10's value. RPBE, without dispersion, has the opposite sign to r²SCAN+rVV10."}], "states": [{"state": "the path's start", "is": "a minimum", "energy_eV": -1.64, "lengths_Å": {"C70–H71": 1.11, "H71–Ru53": 2.14, "C70–Ru53": 2.95}, "bonded_neighbours_Å": {"Ru53": "9 Ru at 2.58 to 2.73", "C70": "H72 1.09, H73 1.10, H71 1.11, Si65 1.86", "H71": "C70 1.11"}, "bader_charges_e": {"Ru53": -0.04, "C70": -0.8, "H71": -0.01, "sum over the atoms from the gas": -0.03}, "work_function_eV": 3.74, "dipole_e_Å": 0.79, "other_bonds_since_the_reactants": "Ru49–N85 formed"}, {"state": "the saddle", "is": "a saddle", "energy_eV": -1.33, "lengths_Å": {"C70–H71": 1.44, "H71–Ru53": 1.72, "C70–Ru53": 2.31}, "imaginary_wavenumber_per_cm": 875, "bonded_neighbours_Å": {"Ru53": "H71 1.72, C70 2.31, 9 Ru at 2.64 to 2.75", "C70": "H72 1.10, H73 1.10, Si65 1.85, Ru53 2.31", "H71": "Ru53 1.72"}, "bader_charges_e": {"Ru53": 0.06, "C70": -0.96, "H71": -0.02, "sum over the atoms from the gas": -0.21}, "work_function_eV": 3.83, "dipole_e_Å": 0.74, "other_bonds_since_the_reactants": "Ru49–N85 formed"}, {"state": "the path's end", "is": "a minimum", "energy_eV": -1.77, "lengths_Å": {"C70–H71": 2.23, "H71–Ru53": 1.92, "C70–Ru53": 2.17}, "bonded_neighbours_Å": {"Ru53": "H71 1.92, C70 2.17, 9 Ru at 2.65 to 2.80", "C70": "H73 1.10, H72 1.10, Si65 1.82, Ru53 2.17", "H71": "Ru57 1.79, Ru58 1.81, Ru53 1.92"}, "bader_charges_e": {"Ru53": 0.18, "C70": -1.04, "H71": -0.23, "sum over the atoms from the gas": -0.52}, "work_function_eV": 4.04, "dipole_e_Å": 0.63, "other_bonds_since_the_reactants": "Ru49–N85, Ru57–H71 and Ru58–H71 formed"}, {"state": "the settled product", "bonded_neighbours_Å": {"Ru53": "C70 2.17, 9 Ru at 2.58 to 2.75", "C70": "H73 1.12, H72 1.16, Si65 1.87, Ru53 2.17, Ru54 2.31, Ru58 2.48", "H71": "Ru57 1.89, Ru61 1.90, Ru60 1.91"}, "bader_charges_e": {"Ru53": 0.08, "C70": -1.09, "H71": -0.3}, "work_function_eV": 4.0, "dipole_e_Å": 0.65}], "vibrations_at_its_top": {"method": "r²SCAN+rVV10, harmonic, with imaginary wavenumbers written as negative", "moving_atoms": "C7H16F3NSi", "zero_point_energy_less_the_reactants_eV": -0.17, "wavenumbers_per_cm": [3106, 3088, 3057, 3054, 3036, 3035, 3022, 3016, 2999, 2996, 2980, 2943, 2932, 2871, 2783, 1603, 1486, 1472, 1459, 1451, 1445, 1438, 1431, 1424, 1411, 1398, 1374, 1369, 1312, 1272, 1248, 1226, 1205, 1184, 1155, 1115, 1104, 1084, 1073, 1043, 1034, 1029, 1017, 904, 881, 837, 811, 778, 744, 717, 696, 684, 631, 623, 602, 549, 528, 489, 456, 406, 379, 364, 361, 333, 326, 311, 277, 263, 232, 231, 200, 183, 167, 164, 153, 140, 93, 79, 70, 48, 46, 36, 21, -874]}, "positions_Å": {"the saddle": "Ru49 1.33 0.79 12.40; Ru53 4.04 0.79 12.40; Si65 2.79 0.33 15.39; C66 2.75 0.83 17.21; H67 2.85 1.90 17.34; H68 3.59 0.36 17.72; H69 1.84 0.50 17.72; C70 4.26 1.18 14.66; H71 5.17 1.36 13.56; H72 4.23 2.24 14.94; H73 5.11 0.75 15.21; F74 3.67 -3.65 17.37; C75 4.35 -3.45 16.23; F76 5.62 -3.86 16.44; F77 3.82 -4.29 15.31; C78 4.30 -2.01 15.79; C79 2.90 -1.55 15.42; H80 4.74 -1.43 16.61; H81 4.98 -1.92 14.93; H82 2.58 -2.06 14.49; H83 2.18 -1.89 16.17; C84 0.10 0.04 15.17; N85 1.22 0.88 14.67; C86 0.94 2.27 15.10; H87 -0.85 0.43 14.78; H88 0.22 -0.99 14.83; H89 0.06 0.06 16.27; H90 0.76 2.32 16.19; H91 0.03 2.64 14.61; H92 1.78 2.93 14.85", "the settled product": "Ru49 1.34 0.76 12.40; Ru53 4.04 0.83 12.33; Ru54 2.72 3.14 12.29; Ru57 6.76 0.78 12.32; Ru58 5.40 3.11 12.31; Ru60 8.09 -1.58 12.32; Ru61 -1.37 0.79 12.31; Si65 3.07 1.04 15.28; C66 3.01 1.95 16.92; H67 2.62 2.97 16.83; H68 4.02 2.02 17.33; H69 2.40 1.42 17.66; C70 3.89 2.17 14.04; H71 8.09 0.00 13.40; H72 3.14 3.05 14.17; H73 4.82 2.61 14.47; F74 5.61 -1.99 17.66; C75 6.05 -1.69 16.41; F76 7.38 -1.55 16.50; F77 5.81 -2.78 15.65; C78 5.39 -0.45 15.87; C79 3.88 -0.61 15.67; H80 5.65 0.36 16.56; H81 5.88 -0.23 14.91; H82 3.70 -1.36 14.89; H83 3.43 -0.98 16.60; C84 0.79 -0.46 15.27; N85 1.35 0.80 14.71; C86 0.48 1.90 15.18; H87 -0.24 -0.58 14.92; H88 1.37 -1.32 14.93; H89 0.78 -0.43 16.37; H90 0.42 1.92 16.28; H91 -0.53 1.75 14.79; H92 0.84 2.87 14.83"}, "notes_on_the_results": {"doubts": ["In the saddle the molecule comes within 3.0 Å of its periodic image, so the values are those of a crowded layer."]}}, {"sort": "scission of its Si–NMe₂ bond", "equation": "SiMe₂(C₂H₄CF₃)(NMe₂) → SiMe₂(C₂H₄CF₃)* + NMe₂*", "reacting_bonds": {"where_the_path's_search_began": "with only the ligand brought to a Ru atom bonded to nine Ru", "bonds_to_break": ["Si65–N85"], "pairs_that_the_search_drew_together": ["N85–Ru49"]}, "outcome": "One saddle was found on the path. The product has a lower form, which a learned potential found and DFT relaxed, and the way to it wasn't calculated. The reaction energy is that form's.", "doubts": ["Some of these results are doubtful; see the notes after them."], "values": [{"quantity": "barrier, from the bound molecule to the highest saddle", "eV": {"r²SCAN+rVV10": 1.07, "optB88-vdW": 1.18, "rev-vdW-DF2": 1.07, "RPBE": 1.4}, "agreement": "The slab's 3 methods with dispersion span 0.11 eV, or 10% of r²SCAN+rVV10's value."}, {"quantity": "energy of the highest saddle, from the reactants apart", "eV": {"r²SCAN+rVV10": -0.57, "optB88-vdW": -0.18, "rev-vdW-DF2": -0.16, "RPBE": 2.32}, "agreement": "The slab's 3 methods with dispersion agree on the sign, and span 0.41 eV, or 72% of r²SCAN+rVV10's value. RPBE, without dispersion, has the opposite sign to r²SCAN+rVV10."}, {"quantity": "reaction energy with all the products on the surface, from the reactants apart", "eV": {"r²SCAN+rVV10": -2.33, "optB88-vdW": -1.81, "rev-vdW-DF2": -1.86, "RPBE": 0.49}, "agreement": "The slab's 3 methods with dispersion agree on the sign, and span 0.52 eV, or 22% of r²SCAN+rVV10's value. RPBE, without dispersion, has the opposite sign to r²SCAN+rVV10."}], "states": [{"state": "the saddle", "is": "a saddle", "energy_eV": -0.57, "lengths_Å": {"Si65–N85": 1.97, "N85–Ru49": 2.16}, "imaginary_wavenumber_per_cm": 80, "bonded_neighbours_Å": {"Ru49": "N85 2.16, 9 Ru at 2.60 to 2.74", "Si65": "C70 1.89, C66 1.91, C79 2.01, N85 1.97, Ru54 2.83", "N85": "C84 1.47, C86 1.47, Si65 1.97, Ru49 2.16"}, "bader_charges_e": {"Ru49": 0.17, "Si65": 2.55, "N85": -1.29, "sum over the atoms from the gas": -0.21}, "work_function_eV": 3.99, "dipole_e_Å": 0.65, "other_bonds_since_the_reactants": "Ru54–Si65 formed"}, {"state": "the settled product", "bonded_neighbours_Å": {"Ru49": "N85 2.15, 9 Ru at 2.59 to 2.78", "Si65": "C70 1.91, C79 1.91, C66 1.92, Ru55 2.40, Ru54 2.79, Ru50 2.88", "N85": "C86 1.46, C84 1.46, Ru64 2.12, Ru49 2.15"}, "bader_charges_e": {"Ru49": 0.15, "Si65": 2.24, "N85": -1.05}, "work_function_eV": 4.27, "dipole_e_Å": 0.49}], "notes_on_the_results": {"doubts": ["In the saddle the molecule comes within 2.4 Å of its periodic image, so the values are those of a crowded layer."]}}], "rates": {"about": "Rates are by transition-state theory, from each named method's energies on r²SCAN+rVV10's structures, with a value for each temperature. The spread is the range of the methods' logarithms. rev-vdW-DF2 and optB88-vdW are close kin, so their agreement shows little. Gases are ideal, with their translation, rigid rotation, symmetry number and spin. Calculated vibrations are r²SCAN+rVV10's harmonic ones, of the whole molecule and of the surface's light atoms that it engages. A small imaginary one counts as real, and any under 50 cm⁻¹ is raised to that. Estimated vibrations come from a rule of ours, which turns a gas's rigid motions into soft vibrations and is fitted to calculated ones, so their prefactors are only typical ones. On 919 calculated states, most of them outside that fit, it misses the free energy's thermal part by 12% on average (about 13-fold in a rate at 280 °C), and by far more with bulky ligands, so it's shifted to match a like calculated state where there is one. Every site is taken to cover 0.2 nm², to match the calculated one, to ignore its neighbours and to trap each molecule that strikes it while it's empty. Desorption follows from that by detailed balance. “At once” marks a constant over kT/h, about 10¹³ s⁻¹, where this theory fails and no spread is given. A reaction's rate is how fast an unreacted site is converted for good, if that were its only reaction. A product can fall back until its by-product leaves, or until a further step uses it up, which is assumed to take a second. Only the time that a site spends unreacted is counted, so a rate can exceed that step's. An H atom that splits off an arriving molecule on a metal is assumed not to return. The rate includes the wait for a molecule, so it can't exceed the collisions, and methods that all reach that limit may still differ on the barrier. Tunnelling, other conformers and a weakly bound molecule's free gliding are left out, so the spread isn't the whole error. These are single steps on an ideal face, and not rates of growth.", "celsius": [150, 250, 350, 450], "gas_pressure_Pa": 10, "log10_collisions_with_a_site_per_second": [4.3, 4.2, 4.2, 4.1], "the_whole_molecule": {"vibrations": "calculated", "entropy_of_adsorption_J_per_mol_K_at_250_C_and_1_bar": -229, "desorption": {"log10_prefactor_per_second_at_250_C": 19.9, "arrhenius_activation_energy_eV_at_250_C": {"r²SCAN+rVV10": 1.62, "rev-vdW-DF2": 1.2, "optB88-vdW": 1.33}, "log10_rate_constant_per_second": {"r²SCAN+rVV10": [0.7, 4.4, 6.8, 8.6], "rev-vdW-DF2": [5.6, 8.4, 10.2, 11.5], "optB88-vdW": [4.1, 7.1, 9.2, 10.6], "spread": [4.9, 4.0, 3.4, 2.9]}}, "log10_share_of_sites_taken_if_it_did_not_react": {"r²SCAN+rVV10": [0.0, -0.4, -2.7, -4.5], "rev-vdW-DF2": [-1.4, -4.1, -6.0, -7.4], "optB88-vdW": [-0.2, -2.9, -5.0, -6.5], "spread": [1.4, 3.7, 3.3, 2.9]}}, "reactions": [{"equation": "SiMe₂(C₂H₄CF₃)(NMe₂) → C₇H₁₅F₃NSi* + H*, by C–H scission", "note": "By r²SCAN+rVV10 at 350 °C its H could return within a second, so its rate holds only if that H is carried off.", "vibrations": "calculated", "over_its_transition_state_from_the_bound_molecule": {"log10_prefactor_per_second_at_250_C": 12.3, "arrhenius_activation_energy_eV_at_250_C": {"r²SCAN+rVV10": 0.19, "rev-vdW-DF2": 0.22, "optB88-vdW": 0.35}, "log10_rate_constant_per_second": {"r²SCAN+rVV10": [10.0, 10.5, 10.8, 11.0], "rev-vdW-DF2": [9.7, 10.2, 10.5, 10.8], "optB88-vdW": [8.2, 9.0, 9.6, 9.9], "spread": [1.8, 1.5, 1.2, 1.1]}}, "log10_reverse_rate_constant_per_second": {"r²SCAN+rVV10": [0.0, 2.6, 4.3, 5.6], "rev-vdW-DF2": [0.5, 3.0, 4.7, 5.9], "optB88-vdW": [1.3, 3.7, 5.2, 6.4], "spread": [1.3, 1.1, 0.9, 0.8]}, "log10_chance_that_a_colliding_molecule_reacts_before_it_leaves": {"r²SCAN+rVV10": [0.0, 0.0, 0.0, 0.0], "rev-vdW-DF2": [0.0, 0.0, -0.2, -0.8], "optB88-vdW": [0.0, 0.0, -0.1, -0.8], "spread": [0.0, 0.0, 0.2, 0.8]}, "log10_rate_per_site_per_second_if_it_were_the_only_reaction": {"r²SCAN+rVV10": [4.3, 4.2, 4.2, 4.1], "rev-vdW-DF2": [4.3, 4.2, 4.0, 3.4], "optB88-vdW": [4.3, 4.2, 4.0, 3.4], "spread": [0.0, 0.0, 0.2, 0.7]}}, {"equation": "SiMe₂(C₂H₄CF₃)(NMe₂) → SiMe₂(C₂H₄CF₃)* + NMe₂*", "note": "By r²SCAN+rVV10 at 450 °C its product mostly falls back, so its rate rests on the assumed further step, and would be higher if that is quicker, as when its parts move apart on the metal or one of them desorbs.", "vibrations": "calculated and estimated", "over_its_transition_state_from_the_bound_molecule": {"log10_prefactor_per_second_at_250_C": 12.3, "log10_rate_constant_per_second": {"r²SCAN+rVV10": [0.4, 2.7, 4.2, 5.4], "rev-vdW-DF2": [0.4, 2.7, 4.3, 5.4], "optB88-vdW": [-0.9, 1.6, 3.3, 4.6], "spread": [1.3, 1.1, 1.0, 0.8]}}, "log10_rate_per_site_per_second_if_it_were_the_only_reaction": {"r²SCAN+rVV10": [0.4, 2.3, 1.5, -0.3], "rev-vdW-DF2": [-0.9, -1.4, -1.9, -3.5], "optB88-vdW": [-1.1, -1.3, -2.0, -3.9], "spread": [1.5, 3.7, 3.5, 3.6]}}]}, "run_times": ["placing of the adsorbate's starts, by geometry alone: 5 s on 4 vCPUs (AMD EPYC).", "relaxations with a learned potential, and not DFT, 2 runs (92 atoms): 2 to 43 s each on one shared H100.", "anneals by molecular dynamics, and relaxations with a learned potential, and not DFT, 3 runs (92 atoms): 20 to 76 s each on one shared H100.", "search for poses with the learned potential PET-MAD-S 1.6.0 and D3 (92 atoms): 2,199 s on 16 vCPUs (AMD EPYC).", "r²SCAN+rVV10 relaxation, with the learned potential PET-MAD choosing the steps, 9 runs (64 to 92 atoms): 79 to 806 s each on 16 vCPUs (AMD EPYC, Intel Xeon).", "r²SCAN+rVV10 single point, with a search for lower electronic states, 10 runs (64 to 92 atoms): 596 to 2,614 s each on 16 vCPUs (AMD EPYC, Intel Xeon).", "r²SCAN+rVV10 relaxation of a molecule in the DFT code, with the learned potential PET-MAD choosing the steps (28 atoms): 38 s on 16 vCPUs (AMD EPYC).", "r²SCAN+rVV10 single point of a molecule in the DFT code, with a search for lower electronic states (28 atoms): 46 s on 16 vCPUs (AMD EPYC).", "search for the step's paths with the learned potential PET-MAD and D3(BJ), 2 runs (92 atoms): 2,074 to 4,038 s each on 16 vCPUs (AMD EPYC).", "r²SCAN+rVV10 search for saddles and their ends in the DFT code, with the learned potential PET-MAD choosing the steps, 2 runs (92 atoms): 2,214 to 5,036 s each on 32 vCPUs (Intel Xeon).", "rev-vdW-DF2 single point, with a search for lower electronic states, 4 runs (64 to 92 atoms): 308 to 905 s each on 16 vCPUs (AMD EPYC, Intel Xeon).", "optB88-vdW single point, with a search for lower electronic states, 4 runs (64 to 92 atoms): 315 to 579 s each on 16 vCPUs (AMD EPYC, Intel Xeon).", "RPBE single point, with a search for lower electronic states, 4 runs (64 to 92 atoms): 233 to 408 s each on 16 vCPUs (AMD EPYC).", "rev-vdW-DF2 single point of a molecule in the DFT code, with a search for lower electronic states (28 atoms): 48 s on 16 vCPUs (Intel Xeon).", "optB88-vdW single point of a molecule in the DFT code, with a search for lower electronic states (28 atoms): 66 s on 16 vCPUs (AMD EPYC).", "RPBE single point of a molecule in the DFT code, with a search for lower electronic states (28 atoms): 12 s on 16 vCPUs (AMD EPYC).", "rev-vdW-DF2 single points on 3 structures in the DFT code, with a search for lower electronic states, 2 runs (92 atoms): 1,023 to 3,791 s each on 16 vCPUs (AMD EPYC, Intel Xeon).", "optB88-vdW single points on 3 structures in the DFT code, with a search for lower electronic states, 2 runs (92 atoms): 1,043 to 1,506 s each on 16 vCPUs (AMD EPYC).", "RPBE single points on 3 structures in the DFT code, with a search for lower electronic states, 2 runs (92 atoms): 1,195 to 3,608 s each on 16 vCPUs (AMD EPYC, Intel Xeon).", "r²SCAN+rVV10 force constants by finite differences in the DFT code, 7 runs (28 to 92 atoms): 1,976 to 9,368 s each on 16 vCPUs (AMD EPYC, Intel Xeon)."]}